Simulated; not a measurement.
{"step": "Si–F + H₂O → Si–OH + HF", "site": "a dangling bond on Si, backed by two Ge and one Si", "place": "0.6 Å into the Si₀.₇₅Ge₀.₂₅ from interface 4, the lower (001) face of Si₀.₇₅Ge₀.₂₅ under SiO₂", "stack": "HfO₂/SiO₂ on Si₀.₇₅Ge₀.₂₅(001)", "series": ["water at one passivated site (at H116, a dangling bond on Si, backed by two Ge and one Si) in a stack of HfO₂/SiO₂ on Si₀.₇₅Ge₀.₂₅(001), by the passivant", "the step X–F + H₂O → X–OH + HF (X is the site's own atom), at the dangling bonds in a stack of HfO₂/SiO₂ on Si₀.₇₅Ge₀.₂₅(001)", "X–F + H₂O → X–OH + HF (X is the site's own atom), at the dangling bond that H116 leaves in a stack of HfO₂/SiO₂ on Si(001), and in stacks of the same bonding, by the channel's share of Ge"], "model": "The clean cell has 289 atoms and is 10.9 × 10.9 Å in the plane. It repeats 16 Å of Si₀.₇₅Ge₀.₂₅, 6 Å of amorphous SiO₂, 10 Å of amorphous HfO₂ and 6 Å of amorphous SiO₂, with no vacuum. The cell is a periodic stack of 16 Å of Si₀.₇₅Ge₀.₂₅(001), at Si's r²SCAN lattice in the plane, and 10 Å of amorphous HfO₂, of about 9.5 g/cm³, with 6 Å of amorphous SiO₂ between them on each side. The alloy is ordered, and its outermost plane on each face is all Si. The channel's two faces have 24 Si–O and 4 Si–H bonds, and 2 Si–Si between their own atoms. The film has just enough oxygen to close every shell. The learned potentials NEP89 and PET-MAD melted the film and cooled it over about 160 ps, with restraints that kept the faces' chosen bonds, the layers and a small dipole, and kept it from crystallising. It was chosen from several such quenches for a clean gap and a weak field in the channel, in r²SCAN, as HfO₂/SiO₂ on Si(001), whose elements were then changed. r²SCAN made and undid 12 defects in it, to let it settle, and relaxed its atoms and its period. A real interface has many local structures, and this is only one model.", "method": "Plane-wave PAW DFT in our DFT code, with waves that fade out about a cutoff of 510 eV and end at 561, the one k-point (¼, ¼, ¼) and 0.01 eV of Gaussian smearing. A model of springs sketched routes for this step, with its possible partners and the sides from which they meet. A learned potential followed those, and proposed 4 routes. The meta-GGA r²SCAN took a single point at each one's top, and relaxed the ends of each, with all atoms free in a fixed lattice. It ran a climbing-image nudged elastic band of five inner images on 2 of them, and the one with about the lowest top is given, with a preference for the named bonds and for low ends. The screened hybrid HSE06 then relaxed that route's ends and band again. The values in the double range-separated hybrid HISS are single points on HSE06's structures. The values in r²SCAN+rVV10 and the GGA RPBE are single points on r²SCAN's structures. The periodic images of each stage's fitted dipole are removed by this study's own model of layered dielectrics. Every functional's start, top and end were solved with a search for lower electronic states. This is one step at one site of one model, and another mechanism can be lower. The energies have no vibrations, tunnelling or temperature.", "known_errors": "Against 10 measured activation energies of H₂'s reaction with dangling bonds and of the H's loss, with zero-point terms, HSE06 was 0.35 eV off on average (16% of their size). That missed our marks, but beat predicting no change between like cases. The others' mean misses were: HISS 0.36 eV (17%), r²SCAN 0.39 eV (18%). At the Si and Ge of a channel, its barriers counted from H₂ in the gas were on average 0.33 eV too low (21%), and its energies to free an H atom 0.48 eV too high (18%). Some of the measured barriers count from H₂ dissolved in the oxide, which could move that first error by 0.1 eV (6%) either way. Those are all in Si, SiGe, SiC or SiO₂, and no other material's, passivant's or step's energy was checked. In 162 cases drawn at random, a wider search from another seed found a top over 0.1 eV lower in r²SCAN for 11, by up to 1.05 eV (65% of its barrier). In 124 cases, VASP's r²SCAN barrier on the same structures differed by 0.01 eV on average (0.9%). A site alone was relaxed once from the clean stack's structure, with no search for lower forms. ", "conventions": "The reaction energy is the end's less the start's. Each is this route's own local minimum, with the reactants or the products side by side, and their lowest form can lie well under it. Atoms keep their numbers in the clean stack, but for added ones and the site's own H, which follow those, and z runs across the layers. Each near atom is given in one periodic image, so a bond may cross the cell's edge. An IAO charge is an atom's charge in our DFT code's intrinsic atomic orbitals.", "bonds_in_HSE06": {"broken": ["Si6–F290", "O291–H293"], "formed": ["Si6–O291", "F290–H293"]}, "barrier_eV": {"HSE06": 1.64, "HISS": 1.75, "r²SCAN": 1.6, "r²SCAN+rVV10": 1.59, "RPBE": 1.45}, "reverse_barrier_eV": {"HSE06": 1.34, "HISS": 1.42, "r²SCAN": 1.33, "r²SCAN+rVV10": 1.33, "RPBE": 1.24}, "reaction_energy_eV": {"HSE06": 0.29, "HISS": 0.33, "r²SCAN": 0.27, "r²SCAN+rVV10": 0.26, "RPBE": 0.21}, "eV over the neutral passivated site alone and H₂O in the gas": {"start": {"HSE06": 0.45, "HISS": 0.36, "r²SCAN": 0.23, "r²SCAN+rVV10": 0.01, "RPBE": 1.06}, "top": {"HSE06": 2.09, "HISS": 2.11, "r²SCAN": 1.83, "r²SCAN+rVV10": 1.6, "RPBE": 2.51}, "end": {"HSE06": 0.74, "HISS": 0.69, "r²SCAN": 0.5, "r²SCAN+rVV10": 0.27, "RPBE": 1.27}}, "agreement_of_the_functionals": {"spread_of_the_barrier": "0.30 eV, or 18% of HSE06's barrier", "all_give_the_reaction_energy_one_sign": true}, "paths": {"HSE06": {"distance_along_it_angstrom": [0.0, 1.46, 2.67, 4.28, 5.77, 7.54, 8.91], "uncorrected_energy_eV": [0.0, 0.02, 0.18, 0.65, 1.63, 0.69, 0.29], "lengths_angstrom": {"Si6–F290": [1.64, 1.62, 1.62, 1.66, 2.14, 3.08, 3.03], "Si6–O291": [3.1, 2.85, 2.6, 2.01, 1.8, 1.67, 1.66], "F290–H293": [1.7, 2.34, 2.18, 2.17, 1.31, 0.94, 0.95], "O291–H293": [0.96, 0.96, 0.96, 0.97, 1.07, 1.78, 2.99]}}, "r²SCAN": {"distance_along_it_angstrom": [0.0, 0.05, 0.81, 2.87, 5.06, 6.76, 8.14], "uncorrected_energy_eV": [0.0, 0.0, 0.02, 0.32, 1.6, 0.68, 0.27], "lengths_angstrom": {"Si6–F290": [1.64, 1.64, 1.63, 1.64, 2.16, 3.05, 3.07], "Si6–O291": [3.08, 3.08, 2.99, 2.34, 1.81, 1.68, 1.66], "F290–H293": [1.71, 1.71, 1.92, 2.19, 1.31, 0.94, 0.96], "O291–H293": [0.96, 0.96, 0.96, 0.97, 1.08, 1.78, 2.99]}}}, "hydrogen's_vibrations_in_r²SCAN": {"moving_atoms_with_all_others_held": ["H293"], "harmonic_modes_per_cm": {"start": [340, 1190, 3656], "top": [524, 1159, 2132], "end": [676, 994, 3145]}, "note": "The top's unstable mode needs atoms that are held here, so it isn't among these, and the top's zero-point term keeps a mode too many.", "zero_point_energy_to_add_eV": {"barrier": {"H": -0.085, "D": -0.06}, "reverse_barrier": {"H": -0.062, "D": -0.044}, "reaction_energy": {"H": -0.023, "D": -0.016}}}, "rates": {"about": "Estimates as (kT/h) exp(−barrier/kT), with any zero-point term above, and with no entropy or tunnelling. They are for atoms that already lie as at that end, so the supply of a reactant isn't in them. A barrier under 0.15 eV has none, nor has a path with no top between its ends, or an end that is held or that lies over a dip. The isotope ratio is from the harmonic partition functions of the modes above. An error of 0.1 eV is a factor of 18 at 125 °C, and of 6 at 400 °C.", "forward at 125 °C": {"log10_per_second": {"HSE06": -6.8, "HISS": -8.2, "r²SCAN": -6.3, "r²SCAN+rVV10": -6.1, "RPBE": -4.4}, "spread_in_decades": 3.8, "rate_over_that_with_D_for_every_moving_H": 2.2}, "forward at 400 °C": {"log10_per_second": {"HSE06": 1.5, "HISS": 0.7, "r²SCAN": 1.8, "r²SCAN+rVV10": 1.9, "RPBE": 2.9}, "spread_in_decades": 2.2, "rate_over_that_with_D_for_every_moving_H": 1.6}, "reverse at 125 °C": {"log10_per_second": {"HSE06": -3.3, "HISS": -4.3, "r²SCAN": -3.1, "r²SCAN+rVV10": -3.1, "RPBE": -2.0}, "spread_in_decades": 2.3, "rate_over_that_with_D_for_every_moving_H": 1.7}, "reverse at 400 °C": {"log10_per_second": {"HSE06": 3.6, "HISS": 3.0, "r²SCAN": 3.7, "r²SCAN+rVV10": 3.7, "RPBE": 4.3}, "spread_in_decades": 1.3, "rate_over_that_with_D_for_every_moving_H": 1.3}}, "electrons_in_HSE06": {"gap of Si₀.₇₅Ge₀.₂₅, eV": 0.91, "start": {"iao_charges": {"F290": -0.51, "O291": -0.79, "H292": 0.37, "H293": 0.38, "Si6": 0.57}}, "top": {"iao_charges": {"F290": -0.61, "O291": -0.68, "H292": 0.43, "H293": 0.4, "Si6": 0.56}}, "end": {"iao_charges": {"F290": -0.51, "O291": -0.8, "H292": 0.41, "H293": 0.44, "Si6": 0.57}}}, "ends_in_HSE06": {"start": [{"atom": "F290", "bonds_angstrom": {"Si6": 1.635}}, {"atom": "O291", "bonds_angstrom": {"H293": 0.96, "H292": 0.972}, "bond_angles_degrees": [101.7]}, {"atom": "H292", "bonds_angstrom": {"O291": 0.972}}, {"atom": "H293", "bonds_angstrom": {"O291": 0.96}}, {"atom": "Si6", "bonds_angstrom": {"F290": 1.635, "Ge9": 2.345, "Ge16": 2.355, "Si5": 2.372}, "bond_angles_degrees": [104.7, 104.7, 108.4, 111.2, 113.4, 114.1]}], "end": [{"atom": "F290", "bonds_angstrom": {"H293": 0.953}}, {"atom": "O291", "bonds_angstrom": {"H292": 0.96, "Si6": 1.659}, "bond_angles_degrees": [117.1]}, {"atom": "H292", "bonds_angstrom": {"O291": 0.96}}, {"atom": "H293", "bonds_angstrom": {"F290": 0.953}}, {"atom": "Si6", "bonds_angstrom": {"O291": 1.659, "Ge16": 2.348, "Ge9": 2.364, "Si5": 2.419}, "bond_angles_degrees": [105.9, 106.3, 108.8, 109.8, 110.0, 115.5]}]}, "near_atoms_in_HSE06_angstrom": {"start": {"H293": [0.03, 1.91, 0.44], "O291": [0.08, 2.8, 0.8], "F290": [-0.47, 0.3, 0.27], "H292": [0.42, 3.31, 0.05], "O276": [0.54, -0.13, -1.98], "Si6": [-0.96, 0.06, 1.82], "Si131": [-1.01, 0.42, -2.23], "O111": [1.7, -1.73, -0.04], "Si243": [1.84, -1.06, -1.51], "O161": [-2.21, -0.5, -1.7], "O213": [-1.34, 1.91, -1.71], "Ge9": [0.97, -0.68, 2.94], "Si1": [2.47, -1.64, 1.42], "Si5": [-2.58, -1.66, 1.68], "O115": [-2.88, -2.18, 0.16], "Si185": [-3.19, -1.75, -1.36], "O113": [2.79, 2.96, -0.04], "O232": [1.84, -2.27, -2.61], "Ge16": [-1.72, 2.02, 2.87], "Si257": [-2.47, 3.06, -1.47], "O180": [0.95, 4.11, -1.28], "Si203": [2.46, 3.54, -1.52], "Si14": [-1.5, -3.37, 2.8], "O199": [-2.73, -2.93, -2.36], "O118": [-0.2, -4.68, -0.27], "Si7": [-2.77, 3.61, 1.48], "Si3": [2.91, 3.72, 1.4], "O177": [-1.67, 4.46, -1.67], "Si8": [-0.53, -4.99, 1.33], "O108": [-1.79, 4.89, 1.25], "Si154": [-0.22, 5.21, -1.58], "Si11": [1.13, 4.74, 2.61]}, "top, those over 0.1 Å from the start": {"H293": [0.0, 0.0, 0.0], "O291": [-0.13, 0.99, 0.39], "F290": [-0.46, -1.2, 0.24], "H292": [0.64, 1.57, 0.44], "Si6": [-0.86, 0.18, 1.83], "O111": [1.91, -1.8, -0.09], "O213": [-1.38, 1.93, -1.81], "Si5": [-2.53, -1.52, 1.65], "O115": [-3.0, -2.09, 0.19], "O113": [2.62, 2.88, 0.03], "O180": [0.79, 3.99, -1.21], "Si203": [2.3, 3.47, -1.48], "O177": [-1.78, 4.47, -1.66], "O108": [-1.65, 4.76, 1.24]}, "end, those over 0.1 Å from the start": {"H293": [0.35, -2.14, -0.04], "O291": [-0.33, 0.76, 0.18], "F290": [-0.59, -2.2, -0.14], "H292": [-0.01, 1.66, 0.13], "Si6": [-0.86, 0.23, 1.66], "O213": [-1.42, 1.97, -1.81], "Si5": [-2.5, -1.56, 1.6], "O115": [-3.11, -2.12, 0.19], "O113": [2.69, 2.88, 0.0], "O180": [0.77, 3.87, -1.23], "Si203": [2.31, 3.43, -1.49], "Si14": [-1.47, -3.33, 2.71], "O118": [-0.13, -4.79, -0.26], "O177": [-1.79, 4.49, -1.64], "O108": [-1.65, 4.73, 1.26], "Si154": [-0.26, 5.08, -1.54]}}, "other_routes_in_r²SCAN": ["Its top lies 0.23 eV under the given one's, and in it Si6–O291 doesn't change as named."], "run_times": ["r²SCAN relaxation in our DFT code (289 atoms): 197 s on 16 vCPUs (AMD EPYC).", "r²SCAN single point with a search for lower states in our DFT code, 2 runs (289 atoms): 242 to 470 s each on 32 vCPUs (AMD EPYC, Intel Xeon).", "sketches of the reaction's routes from a model of springs: 5 s on 2 vCPUs (AMD EPYC).", "searches for saddles and their ends with a learned potential, and not DFT (292 atoms): 72 s on one shared H100.", "r²SCAN single point in our DFT code, 4 runs (292 atoms): 121 to 212 s each on 16 vCPUs (AMD EPYC, AMD EPYC 9755, Intel Xeon).", "r²SCAN relaxation of a reaction's end in our DFT code, 9 runs (289 to 292 atoms): 212 to 1,024 s each on 16 vCPUs (AMD EPYC, Intel Xeon, Intel Xeon 6975P-C).", "r²SCAN elastic band in our DFT code, 2 runs (292 atoms): 935 to 2,344 s each on 32 vCPUs (AMD EPYC, AMD EPYC 9755).", "r²SCAN single point with a search for lower states in our DFT code, 3 runs (292 atoms): 21 to 27 s each on one H100.", "HSE06 relaxation in our DFT code (289 atoms): 642 s on 32 vCPUs (AMD EPYC).", "HSE06 single point with a search for lower states in our DFT code (289 atoms): 87 s on one H200.", "HSE06 relaxation of a reaction's end in our DFT code, 3 runs (289 to 292 atoms): 23 to 26 s each on one H100.", "HSE06 elastic band in our DFT code (292 atoms): 223 s on one H100.", "HSE06 single point with a search for lower states in our DFT code, 4 runs (289 to 292 atoms): 81 to 82 s each on one H100.", "HISS single point with a search for lower states in our DFT code, 5 runs (289 to 292 atoms): 100 to 141 s each on one H100.", "RPBE single point with a search for lower states in our DFT code, 3 runs (292 atoms): 14 to 18 s each on one H100.", "RPBE single point with a search for lower states in our DFT code, 2 runs (289 atoms): 91 to 167 s each on 32 vCPUs (AMD EPYC, Intel Xeon).", "r²SCAN+rVV10 single point with a search for lower states in our DFT code, 3 runs (292 atoms): 16 to 19 s each on one H100.", "r²SCAN+rVV10 single point with a search for lower states in our DFT code, 2 runs (289 atoms): 119 to 285 s each on 32 vCPUs (AMD EPYC, Intel Xeon).", "r²SCAN displacements of hydrogen in our DFT code, 3 runs (292 atoms): 458 to 1,362 s each on 16 vCPUs (Intel Xeon)."]}